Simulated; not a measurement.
{"title": "Infrared bands before and after a step. SiH₂Cl₂(g) → SiHCl₂* + H*, at the two atoms of one dimer (bare Si and bare Ge) on Si(001)-2×1", "sort": "dissociative adsorption", "process": "epitaxy on Si from the vapour, or its doping, pretreatment or contamination", "equation": "SiH₂Cl₂(g) → SiHCl₂* + H*", "surface": "Si(001)-2×1: rows of dimers, eight to a cell. It is clean. The site is the two atoms of one dimer (Si and Ge), which are bare. In the equation, * marks a group on the surface.", "molecules": ["dichlorosilane"], "series": [{"series": "dissociative adsorption, as the site's atoms change (reaction: SiH₂Cl₂(g) → SiHCl₂* + H*; crystal: Si; face: (001)-2×1; cover of the other sites: none; site: the two atoms of one dimer)", "what_changes": "the site's atoms", "here": "at the two atoms of one dimer (bare Si and bare Ge)"}, {"series": "dissociative adsorption, as the reaction changes (crystal: Si; face: (001)-2×1; cover of the other sites: none; at the two atoms of one dimer (bare Si and bare Ge))", "what_changes": "the reaction", "here": "SiH₂Cl₂(g) → SiHCl₂* + H*"}, {"series": "dissociative adsorption, as the crystal changes (reaction: SiH₂Cl₂(g) → SiHCl₂* + H*; face: (001)-2×1; cover of the other sites: none; strain: that of growth on Si; at the two atoms of one dimer (bare Si and bare Ge))", "what_changes": "the crystal", "here": "Si"}, {"series": "dissociative adsorption, as the cover of the other sites changes (reaction: SiH₂Cl₂(g) → SiHCl₂* + H*; crystal: Si; face: (001)-2×1; at the two atoms of one dimer (bare Si and bare Ge))", "what_changes": "the cover of the other sites", "here": "none"}, {"series": "dissociative adsorption, as the site changes (reaction: SiH₂Cl₂(g) → SiHCl₂* + H*; crystal: Si; face: (001)-2×1; cover of the other sites: none; site's atoms: Si and Ge)", "what_changes": "the site", "here": "at the two atoms of one dimer (bare Si and bare Ge)"}], "method": {"structures": "The slab has 7 atomic layers, and was built at the bulk's r²SCAN+rVV10 lattice constants. Its lowest two layers are held, as is the underside's ending of H. The top's reconstruction and cover were chosen, and weren't tested against others. A learned potential (or in a few steps a rule) proposed the step's product, and r²SCAN+rVV10 in our DFT code relaxed it and the surface before the step. Lower forms may exist. The periodic cell is 15.37 by 15.37 Å at 90°, with about 10 Å of vacuum along z. For this record each method relaxed all but the 64 held atoms again, in that same cell, by our quasi-Newton optimiser on VASP's forces, to 0.015 eV/Å unless a doubt says otherwise.", "dft": "Plane-wave PAW DFT in VASP 6.6.1, with a cutoff of 520 eV, the single k-point (0.25, 0.25), Gaussian smearing of 0.02 eV, a dipole correction, and no spin unless a note says so. A value is r²SCAN+rVV10's unless it names another method.", "vibrations": "Each method's force constants are from central differences of its forces, at ±0.03 Å, or ±0.015 Å for an H on C, N, O, F or another H. Only the atoms whose positions are listed move: the added and the reacting groups, some other groups whose bond to H the step stretches, shortens or turns, and some of the atoms that hold them. The others are held in place, and atoms that a translation of the slab relates share their constants.", "bands": "A band gathers nearby modes with one assignment, and gives their summed intensity and their mean wavenumber, weighted by the intensities of r²SCAN+rVV10's modes. Another method's modes, and those with every moving H replaced by D, are matched by overlap, and left out where that is poor. Modes under 300 cm⁻¹ aren't given, nor the slab's own, nor most that are dark because like groups move out of phase. A band's coupling is the kinetic energy that the held neighbours would have as free masses, as a share of its own. It's stated from 4%, where the band is less sure, and the band is left out from 8%, or from 30% for a ligand's own motion. Some that are given still lie among the slab's own phonons, and would mix with them.", "assignments": "Our code makes the assignments, by each bond's share of the potential energy and the bends' kinetic energies. Shares are rough for bends, and for bonds in a ring or a bridge, so a name with a share under half is unsure too. “On” lists a group's bonded neighbours, and a dash says nothing of a bond's order. Symmetric and antisymmetric compare a bridge's bonds to like atoms, and otherwise the like bonds of the atom that is named first. A force constant is the Cartesian one between the bond's two atoms, along the bond, and not a valence one.", "intensities": "An intensity is the usual double-harmonic one, per mole of cells, for only the named directions of the field. The normal one is from the slope of the whole cell's dipole, so it includes the slab's screening, and is that for a field in the vacuum. That slope is found from the forces in fields of ±0.1 V/Å. The in-plane one sums both directions, from PBEsol's Born charges by perturbation theory, with no dipole correction. These are rough on so few k-points, and what their sum misses zero by is taken off the slab's own heavy atoms. ", "anharmonicity": "“With anharmonicity” is an estimate for stretches of H, which takes each bond as a Morse oscillator whose exponent is from DFT's forces at ±0.06 Å, with one exponent for all of a carbon's H. It's rough for hydrogen-bonded groups."}, "known_errors": ["Against 31 measured bands of groups on semiconductors, r²SCAN+rVV10's wavenumbers (with anharmonicity for stretches of H, and otherwise harmonic) are a median 0.6% off, or 12 cm⁻¹, with 12 too high. 30 are within 6%, and the worst is 7% off. Of 23 differences of 20 cm⁻¹ or more between like bands, 23 have the right sign, and their median error is 30%. That passed our marks, which were a median of 2.5%, nine in ten within 6%, four signs in five, and differences to 50%.", "Intensities weren't checked on surfaces. In 21 measured bands of 8 small gases, r²SCAN+rVV10's are a median 18% off, and lie between 0.7 and 1.6 times the measured ones, which are themselves unsure by 10 to 20%.", "On 10 structures, letting one more shell of atoms move moved the bands above 1200 cm⁻¹ by a median of under 0.1% (at most 0.9%), and moved or split the lower ones by a median 0.7% (at most 7.4%). The former's intensities of over 10 km/mol changed by a median of under 1% (at most 87%).", "On 10 structures, a cutoff of 800 eV with finer grids (or on a metal a finer k-mesh and semicore shells) moved the bands above 1200 cm⁻¹ by a median 0.4% (at most 0.9%), and moved or split the lower ones by a median 0.2% (at most 2.1%). The former's intensities of over 10 km/mol changed by a median 3% (at most 25%).", "Wavenumbers are unscaled, and are for this one structure at rest, with its periodic images moving in phase. Overtones, Fermi resonances, line widths, temperature, other conformers and sites, and coupling to groups that are held are all left out."], "after_the_step": {"moving_atoms": "GeSi₂H₂Cl₂", "modes_given": "9 of 21", "bands": [{"assignment": "Si–H stretch of SiH on two Cl and Ge", "at": "Si145", "modes": 1, "harmonic_per_cm": {"r²SCAN+rVV10": 2213, "rev-vdW-DF2": 2130, "PBEsol": 2142}, "with_anharmonicity_per_cm": 2132, "harmonic_with_D_per_cm": 1592, "normal_intensity_km_per_mol": {"r²SCAN+rVV10": 0.4, "rev-vdW-DF2": 0.5, "PBEsol": 0.7}, "in_plane_intensity_km_per_mol": {"PBEsol": 150}, "bond_Å": {"r²SCAN+rVV10": 1.48, "rev-vdW-DF2": 1.494, "PBEsol": 1.496}, "force_constant_eV_per_Å2": 17.1}, {"assignment": "Si–H stretch of SiH on Ge and two Si", "at": "Si11", "modes": 1, "harmonic_per_cm": {"r²SCAN+rVV10": 2165, "rev-vdW-DF2": 2085, "PBEsol": 2096}, "with_anharmonicity_per_cm": 2085, "harmonic_with_D_per_cm": 1558, "normal_intensity_km_per_mol": {"r²SCAN+rVV10": 8.4, "rev-vdW-DF2": 8.4, "PBEsol": 6.6}, "in_plane_intensity_km_per_mol": {"PBEsol": 8.0}, "bond_Å": {"r²SCAN+rVV10": 1.491, "rev-vdW-DF2": 1.505, "PBEsol": 1.507}, "force_constant_eV_per_Å2": 16.3}, {"assignment": "bend of SiH on two Cl and Ge", "at": "Si145", "modes": 1, "harmonic_per_cm": {"r²SCAN+rVV10": 781, "rev-vdW-DF2": 745, "PBEsol": 737}, "normal_intensity_km_per_mol": {"r²SCAN+rVV10": 0.5, "rev-vdW-DF2": 0.7, "PBEsol": 0.9}, "in_plane_intensity_km_per_mol": {"PBEsol": 48}}, {"assignment": "bend of SiH on two Cl and Ge", "at": "Si145", "modes": 1, "harmonic_per_cm": {"r²SCAN+rVV10": 736, "rev-vdW-DF2": 704, "PBEsol": 698}, "harmonic_with_D_per_cm": 560, "normal_intensity_km_per_mol": {"r²SCAN+rVV10": 81, "rev-vdW-DF2": 76, "PBEsol": 76}, "in_plane_intensity_km_per_mol": {"PBEsol": 99}}, {"assignment": "bend of SiH on Ge and two Si", "at": "Si11", "modes": 2, "harmonic_per_cm": {"r²SCAN+rVV10": 616, "rev-vdW-DF2": 590, "PBEsol": 580}, "range_per_cm": [601, 622], "harmonic_with_D_per_cm": 458, "normal_intensity_km_per_mol": {"r²SCAN+rVV10": 0.4, "rev-vdW-DF2": 0.4, "PBEsol": 0.3}, "in_plane_intensity_km_per_mol": {"PBEsol": 550}}, {"assignment": "antisymmetric Si–Cl stretch of Cl on Si", "at": "Cl146 Cl147", "modes": 1, "harmonic_per_cm": {"r²SCAN+rVV10": 569, "rev-vdW-DF2": 543, "PBEsol": 560}, "normal_intensity_km_per_mol": {"r²SCAN+rVV10": 1.1, "rev-vdW-DF2": 1.2, "PBEsol": 1.1}, "in_plane_intensity_km_per_mol": {"PBEsol": 110}, "bond_Å": {"r²SCAN+rVV10": 2.049, "rev-vdW-DF2": 2.069, "PBEsol": 2.055}, "force_constant_eV_per_Å2": 14.9}, {"assignment": "symmetric Si–Cl stretch of Cl on Si", "at": "Cl146 Cl147", "modes": 1, "harmonic_per_cm": {"r²SCAN+rVV10": 520, "rev-vdW-DF2": 497, "PBEsol": 511}, "harmonic_with_D_per_cm": 504, "normal_intensity_km_per_mol": {"r²SCAN+rVV10": 38, "rev-vdW-DF2": 36, "PBEsol": 37}, "in_plane_intensity_km_per_mol": {"PBEsol": 2.3}, "bond_Å": {"r²SCAN+rVV10": 2.05, "rev-vdW-DF2": 2.069, "PBEsol": 2.056}, "force_constant_eV_per_Å2": 14.9}, {"assignment": "Ge–Si stretch of SiH on two Cl and Ge", "at": "Si145", "share_percent": 55, "mixed_with": "motion of the slab's own bonds (22%)", "modes": 1, "harmonic_per_cm": {"r²SCAN+rVV10": 360, "rev-vdW-DF2": 345, "PBEsol": 348}, "harmonic_with_D_per_cm": 346, "normal_intensity_km_per_mol": {"r²SCAN+rVV10": 0.0, "rev-vdW-DF2": 0.1, "PBEsol": 0.0}, "in_plane_intensity_km_per_mol": {"PBEsol": 0.1}, "bond_Å": {"r²SCAN+rVV10": 2.358, "rev-vdW-DF2": 2.372, "PBEsol": 2.367}, "force_constant_eV_per_Å2": 9.2}], "agreement": "rev-vdW-DF2's wavenumbers lie a mean 4.2% below r²SCAN+rVV10's, and it agrees on the order of 9 of 9 pairs of bands 20 to 200 cm⁻¹ apart. PBEsol's wavenumbers lie a mean 3.7% below r²SCAN+rVV10's, and it agrees on the order of 9 of 9 pairs of bands 20 to 200 cm⁻¹ apart.", "positions_Å": "Si11 8.30 7.69 13.72; Ge12 10.75 7.69 13.75; Si145 11.74 7.63 15.89; Cl146 10.99 9.17 17.01; Cl147 11.29 5.84 16.77; H148 7.83 7.68 15.13; H149 13.21 7.77 15.87"}, "difference_spectrum": {"about": "r²SCAN+rVV10's harmonic spectrum of the moving groups alone, after the step less before, for a field along the normal, with Gaussian lines 20 cm⁻¹ wide at half height. These are its largest peaks above 950 cm⁻¹ that come from the bands given, each as the km/mol of one line of the same height. A band that only shifts makes a loss beside a gain, though one of the two can be too low or too weak to be listed. Gases aren't included. Nor are any groups that were held, whose intensities can change by as much or more, as an adsorbate screens or turns them.", "peaks": [{"per_cm": 2165, "gain": 8.4, "mostly": "Si–H stretch of SiH on Ge and two Si"}]}, "notes": ["No bands were calculated before the step, where the reacting site has only bare atoms."], "run_times": ["r²SCAN+rVV10 relaxation in VASP, after a rough warm-up in PBEsol (149 atoms): 1,586 s on 32 vCPUs (AMD EPYC).", "r²SCAN+rVV10 force constants and dipole derivatives by finite differences in VASP, after a rough warm-up in PBEsol, 2 runs (149 atoms): 9,457 to 11,376 s each on 32 vCPUs (AMD EPYC).", "r²SCAN+rVV10 forces in two fields along the normal in VASP, after a rough warm-up in PBEsol (149 atoms): 1,287 s on 32 vCPUs (AMD EPYC).", "rev-vdW-DF2 relaxation in VASP, after a rough warm-up in PBEsol (149 atoms): 1,381 s on 16 vCPUs (Intel Xeon).", "rev-vdW-DF2 force constants and dipole derivatives by finite differences in VASP, after a rough warm-up in PBEsol (149 atoms): 11,099 s on 16 vCPUs (Intel Xeon).", "rev-vdW-DF2 forces in two fields along the normal in VASP, after a rough warm-up in PBEsol (149 atoms): 1,362 s on 16 vCPUs (AMD EPYC).", "PBEsol relaxation in VASP, after a rough warm-up in PBEsol (149 atoms): 882 s on 16 vCPUs (AMD EPYC).", "PBEsol force constants and dipole derivatives by finite differences in VASP, after a rough warm-up in PBEsol (149 atoms): 8,472 s on 16 vCPUs (Intel Xeon).", "PBEsol Born charges by perturbation theory in VASP, after a rough warm-up in PBEsol (149 atoms): 4,356 s on 16 vCPUs (Intel Xeon).", "PBEsol forces in two fields along the normal in VASP, after a rough warm-up in PBEsol (149 atoms): 784 s on 16 vCPUs (Intel Xeon)."]}